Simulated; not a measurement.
{"what": "Modifying a surface, as before an etch: Cl replaced by F, on Ge(100)-(2×1), with one Cl on each dimer atom", "coverage": "2 exchanges in the cell, which is 1.6 per nm², or 1/4 for each (1×1) cell of the unreconstructed face", "series": "The coverage changes, through 1, 2, 4, 6 and 8 in the cell.", "method": "Plane-wave PAW DFT in our DFT code, with a smooth cutoff centred on 570 eV, a Γ-centred 3×3 mesh, a dipole correction, and Gaussian smearing of 0.02 eV, extrapolated to zero. Slabs and gases were relaxed in r²SCAN+rVV10. RPBE, rev-vdW-DF2 and HSE06 are single points on the r²SCAN+rVV10 structures and lattice, and of those only rev-vdW-DF2 has dispersion. The cell keeps the untreated lattice, so a modified layer can be strained. Energies have no zero-point, thermal or spin–orbit terms, and none is a barrier. Each slab's energy had a search for lower electronic states, spin-polarised ones included (a lighter one in HSE06). Each gas is the lowest of a few shapes, in each functional's own lowest spin, which needn't be the measured ground state.", "starting_surface": "Cl₈Ge₅₆H₁₆, over 128.0 Å². The slab was cut from the bulk crystal, with 7 atomic layers and an H-capped back. The lowest 2 layers and their H are held.", "search": "Basin hopping with short anneals, on the learned potentials PET-MAD-XS and PET-MAD-S (1.6), which have no spin, tried 5,934 structures, with the added atoms on the surface, in its bonds and beneath it. The lowest structures on like materials were also tried here, first on a learned potential. The surface's own atoms could move, but none was added or lost beyond the exchange, which fixes only the net composition. A structure didn't count if a molecule had come off, if two like added atoms had bonded, if one lay among the held atoms, or if it stood over 6 Å above the starting top. DFT calculated 11 of them and relaxed 6, with PET-MAD-S choosing the optimiser's steps. The lowest in this cell needn't be the real surface's form, nor one that it can reach.", "known_errors": "This kind's check against measurements passed for structures, and missed for energies and levels. In r²SCAN+rVV10, 25 bond lengths of adatoms on metals, Si and Ge were off by a mean 1.3% (0.03 Å), and the commonest site was right in all 30 layers, though for I on Ni(100) the lowest structure was a rebuilt one, and not the measured overlayer. It overbound H, O, Cl and I on metals by a mean 12% of the bond to the free atom (0.41 eV in 14 cases, against a mark of 8%), and by 28% in the four with a halogen. On those 14, rev-vdW-DF2 erred by 12% and RPBE by 5%. They take the lowest calculated coverage, which can be below the measured one. In r²SCAN+rVV10, eight changes of a work function, ionisation energy or electron affinity were off by a mean 38% (0.51 eV, against a mark of 25%), and 11 of 12 measured signs were right. The largest error was 87% (2.6 eV), for O on diamond, where the search found a rebuilt layer that the real surface needn't have. No binding energy was checked on a semiconductor. Against nine measured enthalpies of reactions among main-group gases, the bare electronic energies were off by a mean 2% (0.16 eV) in r²SCAN+rVV10, 8% in RPBE, 5% in rev-vdW-DF2 and 2% in HSE06. Against four of tungsten's fluorides, which also lack spin–orbit coupling, r²SCAN+rVV10 overbound by a mean 7% (0.9 eV). Removal energies haven't been checked against measurements, and aren't etch rates. They can jump by several eV between coverages, with how well the hole heals. Of about 1,600 whose remaining atoms another calculation also reached, a fifth were over 10% lower with the rest in its lowest known form. RPBE's removal energies can be far below the others'. In one test each on Si, TiN and HfO₂, relaxing the slabs in RPBE at its own volume raised them by 1, 5 and 19% (up to 0.65 eV), which closed under a fifth of that difference. A second search, twice as hard and from another seed, ended over 0.05 eV a cell above or below the first in 3 of 78 plain overlayers, and in 33 of 76 rebuilt layers. Those 33 differed by a median 3% of the mean reaction energy (0.04 eV), and four by over 10%. On the same structures and one k-point, VASP differed from our DFT code by a mean 0.7% in both 173 reaction energies (0.01 eV) and 100 removal energies (0.03 eV).", "lowest_structure_in_r²SCAN+rVV10": "The added atoms lie on the surface, and break none of its back bonds.", "reaction_energies_eV (negative is downhill)": [{"reaction": "Cl(surface) + HF(g) → F(surface) + HCl(g)", "mean_from_the_starting_surface": {"r²SCAN+rVV10": 0.34, "RPBE": 0.25, "rev-vdW-DF2": 0.38, "HSE06": 0.33}, "methods_on_its_sign": "they agree", "mean_from_1_to_2_in_the_cell": {"r²SCAN+rVV10": 0.34, "RPBE": 0.22, "rev-vdW-DF2": 0.36, "HSE06": 0.33}}, {"reaction": "Cl(surface) + 1/2 F₂(g) → F(surface) + 1/2 Cl₂(g)", "mean_from_the_starting_surface": {"r²SCAN+rVV10": -1.51, "RPBE": -1.55, "rev-vdW-DF2": -1.47, "HSE06": -1.6}, "methods_on_its_sign": "they agree"}], "taking_off_an_atom": {"about": "The energy to take one atom of the surface into the gas, alone or with ligands from within 5 Å. PET-MAD-S ranked up to 12 unlike atoms that have enough within that reach, mostly with only their own and the nearest others, and DFT relaxed what the easiest of those left behind. That had no further search, so each value is an upper bound on its reaction's energy in this cell. A lone atom was taken from a modified site. Bonds and moves are net changes, since a like atom can drop into the hole. Only these products were tried.", "from_this_surface": [{"leaves_as": "GeF(g)", "its_unpaired_electrons_in_r²SCAN+rVV10": 1, "energy_eV": {"r²SCAN+rVV10": 4.52, "RPBE": 3.24, "rev-vdW-DF2": 3.69, "HSE06": 4.38}, "methods_on_the_sign": "they agree", "bonds_cut": {"Ge–Ge": 3}, "its_ligands": "It had 1 of its 1 ligand already.", "atoms_tried": 4, "largest_move_of_the_rest_Å": 1.68}, {"leaves_as": "GeF₂(g)", "its_unpaired_electrons_in_r²SCAN+rVV10": 0, "energy_eV": {"r²SCAN+rVV10": 2.82, "RPBE": 1.31, "rev-vdW-DF2": 1.62, "HSE06": 2.54}, "methods_on_the_sign": "they agree", "bonds_cut": {"Ge–Ge": 3, "Ge–Cl": 1, "Ge–F": 2}, "net_bonds_gained_by_the_rest": {"Ge–Cl": 2}, "its_ligands": "It had none of its 2 ligands, and took 2 from other atoms.", "atoms_tried": 1, "largest_move_of_the_rest_Å": 2.29}], "from_the_starting_surface": [{"leaves_as": "GeCl(g)", "its_unpaired_electrons_in_r²SCAN+rVV10": 1, "energy_eV": {"r²SCAN+rVV10": 4.75, "RPBE": 3.36, "rev-vdW-DF2": 3.96, "HSE06": 4.51}, "methods_on_the_sign": "they agree", "bonds_cut": {"Ge–Ge": 3}, "its_ligands": "It had 1 of its 1 ligand already.", "atoms_tried": 2, "largest_move_of_the_rest_Å": 1.55, "with_the_rest_in_its_lowest_known_form": {"about": "Another calculation reached a lower structure of the remaining atoms, from another starting surface on the same held atoms. Getting there from this one may take several hops, which weren't calculated.", "energy_eV": {"r²SCAN+rVV10": 4.51, "RPBE": 3.48, "rev-vdW-DF2": 3.78, "HSE06": 4.32}}}]}, "the_modified_layer": {"about": "All in r²SCAN+rVV10, as means over each group. For the surface's own atoms, two numbers are the values before and after the modification. Bonds are judged by distance. A back bond joins two of the starting surface's atoms, other than H and terminal groups, and counts as broken once it's 25% longer or another atom has gone into it. ICOHP (more negative for a stronger covalent bond, and not a bond energy) and the bond order ICOBI come from our DFT code's own, still provisional projection, and compare only between bonds of the same elements. Bader's charges are left out where their basins are in doubt. Löwdin's depend on the projection, and show only trends.", "added_atoms": [{"atoms": "2 F, bonded to 1 Ge", "height_over_those_Å": 1.63, "Bader_charge_e": -0.7, "Löwdin_charge_e": -0.45, "F–Ge": {"length_Å": 1.738, "ICOHP_eV": -7.03, "ICOBI": 0.69}}], "lowest_and_highest_added_atom_over_the_starting_top_Å": [-0.42, -0.42], "mean_distance_to_the_nearest_like_added_atom_Å": {"F": 8.0}, "the_surface's_atoms": [{"atoms": "2 Ge, bonded to 1 F of the added atoms", "rise_Å": -0.03, "Bader_charge_e": [0.52, 0.72], "change_of_Löwdin_charge_e": 0.29, "back_bonds_an_atom": {"before": 3.0, "kept": 3.0}, "kept_back_bonds": {"to": "Ge", "length_Å": [2.473, 2.474], "ICOHP_eV": [-4.98, -5.08], "ICOBI": [0.832, 0.833]}}], "broken_back_bonds_in_the_cell": 0}, "levels_eV": {"about": "The edges are the highest filled and lowest empty levels on the mesh, from the vacuum over the top face. The whole slab's are often states of its untreated back, so the upper half's take only levels with a third or more of their weight above about the starting slab's middle, and can jump by 1 eV or more as a level crosses that share. They are a thin slab's, which may be surface states, and aren't the bulk's ionisation energy or electron affinity.", "edges": {"r²SCAN+rVV10": {"before": {"whole_slab": [-6.4, -5.08], "upper_half": [-6.4, -5.08]}, "after": {"whole_slab": [-6.55, -5.21], "upper_half": [-6.55, -5.21]}}, "HSE06": {"before": {"whole_slab": [-6.65, -4.92], "upper_half": [-6.65, -4.92]}, "after": {"whole_slab": [-6.82, -5.1], "upper_half": [-6.82, -5.1]}}}, "rise_of_the_vacuum_level_over_the_held_atoms'_potential": {"r²SCAN+rVV10": 0.14, "RPBE": 0.14, "rev-vdW-DF2": 0.14, "HSE06": 0.16}}, "other_structures": {"others_that_r²SCAN+rVV10_relaxed_to_within_0.01_to_0.2_eV_a_cell": 0, "some_with_other_sites_or_bonds (which needn't be the next lowest)": [{"r²SCAN+rVV10_energy_above_this_one_eV_a_cell": 0.39, "added_atoms": "1 F bonded to 1 Ge; 1 F bonded to 2 Ge. Broken bonds of the surface's own: 1."}]}, "structure": {"about": "Relaxed in r²SCAN+rVV10, in Cartesian Å, and without its 56 deepest atoms.", "cell": [[11.313, 0.0, 0.0], [0.0, 11.313, 0.0], [0.0, 0.0, 31.0]], "added": ["F 11.21 5.76 12.87", "F 5.56 0.11 12.86"], "others": ["Cl 8.48 2.83 13.27", "Cl 2.83 8.49 13.27", "Cl 5.64 5.68 13.26", "Cl 11.30 0.02 13.26", "Cl 2.77 2.89 13.25", "Cl 8.43 8.55 13.25", "Ge 3.33 2.33 11.26", "Ge 8.99 7.98 11.26", "Ge 7.95 3.36 11.25", "Ge 2.30 9.02 11.25", "Ge 6.17 5.14 11.25", "Ge 0.52 10.80 11.25", "Ge 10.78 6.20 11.24", "Ge 5.12 0.54 11.24", "Ge 9.83 4.30 10.01", "Ge 4.18 9.96 10.00", "Ge 1.35 7.14 10.00", "Ge 7.01 1.48 10.00", "Ge 7.13 7.01 9.99", "Ge 1.48 1.35 9.99", "Ge 4.30 4.18 9.99", "Ge 9.96 9.84 9.99"]}, "run_times": ["r²SCAN+rVV10 relaxation of the starting surface in our DFT code, with other functionals' single points (80 atoms): 775 s on 16 vCPUs (AMD EPYC).", "r²SCAN+rVV10 relaxations of a gas in our DFT code, with other functionals' single points, 7 runs (2 to 3 atoms): 93 to 1,851 s each on 8 vCPUs (AMD EPYC).", "relaxations with the treatment undone, on the learned potential PET-MAD-S (1.6): 192 s on 16 vCPUs (Intel Xeon).", "r²SCAN+rVV10 relaxations of the surfaces that products leave behind, in our DFT code, with other functionals' single points, 2 runs (78 atoms): 4,196 to 7,976 s each on 16 vCPUs (Intel Xeon).", "HSE06 single points in our DFT code, from r²SCAN+rVV10's states, 2 runs (80 atoms): 105 to 132 s each on one H100.", "a look for atoms to remove, on the learned potential PET-MAD-S (1.6), 2 runs: 26 to 32 s each on 16 vCPUs (AMD EPYC, Intel Xeon).", "basin hopping on the learned potentials PET-MAD-XS and PET-MAD-S (1.6), 2 runs (80 atoms): 664 to 692 s each on 16 vCPUs (Intel Xeon).", "r²SCAN+rVV10 relaxations of a coverage's candidates in our DFT code, with other functionals' single points, 2 runs (80 atoms): 1,453 to 5,213 s each on 16 vCPUs (Intel Xeon, Intel Xeon 6975P-C).", "relaxations with a learned potential, and not DFT (80 atoms): 1 s on one shared H100."]}